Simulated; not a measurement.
{"formula": "MgNiTi2O6", "space_group": "R3", "property": "band gap and magnetic moments under pressure", "method": {"name": "r²SCAN+U (U = 2.4 eV on Ni and 1.4 eV on Ti), from cells of slightly less and more volume with the shape and atoms relaxed, at 0 K", "program": "dft", "known_error": "In our tests of r²SCAN on nine mostly stiff crystals without moments, the gap's dE/d ln V was on average 1.0 eV from the measured one and its dE/dP 7 meV per GPa, though a soft crystal's error per GPa can be many times that, and those tests say nothing of a magnet's slopes."}, "notes": ["The remaining notes are on the crystal's structure and ground state.", "In our tests on oxides of divalent Mn or Ni, the gap in r²SCAN with a U was mostly too narrow, by up to 1.8 eV.", "r²SCAN+U can choose the wrong magnetic order, or give one to a crystal that really has none."], "caution": "Some of these results are doubtful; see the notes after them.", "structure": {"cell": {"a": 5.047, "c": 13.852}, "sites": [["Mg", "3a", 0, 0, 0], ["Ni", "3a", 0, 0, 0.2954], ["Ti", "3a", 0, 0, 0.5022], ["Ti", "3a", 0, 0, 0.7907], ["O", "9b", 0.0184, 0.6476, 0.0658], ["O", "9b", 0.0358, 0.3525, 0.559]], "relaxed_in": "r²SCAN+U (U = 2.4 eV on Ni and 1.4 eV on Ti)", "starting_structure": "a calculated one from the Materials Project"}, "values": {"gap_slope_with_pressure_meV_per_GPa": -4.2, "gap_slope_with_log_volume_eV": 0.79, "least_direct_gap_slope_with_log_volume_eV": 0.79, "log_moment_slope_with_log_volume": 0.04, "hydrostatic_bulk_modulus_GPa": 188}, "ground_state": {"method": "r²SCAN+U", "program": "dft", "energy_above_hull_meV_per_atom": 0, "band_gap_eV": 3.53, "magnetic_order": "antiferromagnetic"}, "notes_on_the_results": {"notes": ["With 2% less and more volume (steps of 0.02 in ln V), and the shape and atoms relaxed, in the same magnetic order, the pressure changes by +3.92 and −3.60 GPa, which is a bulk modulus of 188 GPa. Each 1% of volume changes a by 0.28% and c by 0.44%.", "The r²SCAN+U gap changes by −19 meV when squeezed and by +13 meV when stretched, so dE/d ln V is 0.79 eV and dE/dP is −4.2 meV per GPa.", "The gap stays direct, so the least direct gap has nearly the same slope.", "The integral of the spin density's size, which is 0.20 μB per atom, changes by −0.08% when squeezed and by +0.07% when stretched, so d ln m/d ln V is 0.04.", "A slope of under 1 eV in the volume is within the method's error, so even its sign is unsure."]}, "run_times": {"this_property": ["r²SCAN+U relaxation in a fixed cell, 5 runs (20 atoms, 242 k-points, spin-polarised): from 23 s (1 step) to 57 s (5 steps) on 16 vCPUs (AMD EPYC), summing to 3.2 min.", "r²SCAN+U single point with band energies, 3 runs (20 atoms, 242 k-points, bands at 34 k-points, spin-polarised): 21 to 26 s each on 16 vCPUs (AMD EPYC), summing to 69 s.", "Together these used 70 vCPU-minutes."]}}